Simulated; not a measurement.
{"formula": "Zr2MnGa2", "space_group": "P4/mbm", "property": "relaxed structure and formation energy", "method": {"name": "r²SCAN", "program": "dft", "known_error": "On magnetic metals in our tests, it missed measured formation enthalpies by 0.08 eV per atom and volumes by 2% on average. Its competing phases and elements may have used any of our builds. Put on one zero, their energies agreed within 0.13 meV per atom in nine of ten, but about one magnetic run in fifty ended in another state."}, "notes": ["A learned potential took the relaxation's first steps, and DFT finished it. No distortion of lower symmetry was looked for, except any that an order of spins or orbitals brings, so the crystal may be unstable against one.", "The hull is built from a list of measured and predicted phases of these elements, in the same method. Most of those were relaxed by a learned potential and then loosely by DFT, which in a few left the potential's cell as it was.", "In our tests the cohesive energies of 22 transition metals missed by 0.4 eV per atom on average, and a compound carries its elements' errors in proportion.", "The states at the Fermi level are averaged over about 0.1 eV.", "The formation energy is relative to ω-Zr (lower in r²SCAN than its usual form), antiferromagnetic δ-Mn (lower in r²SCAN than its usual form) and α-Ga.", "Our list of phases has no other structure of this formula, so none was compared.", "r²SCAN can give a metal moments that are too large, or that the real one lacks, and can choose the wrong order."], "caution": "Some of these results are doubtful; see the notes after them.", "structure": {"cell": {"a": 6.775, "c": 4.013}, "sites": [["Zr", "4g", 0.1725, 0.6725, 0], ["Mn", "2b", 0, 0, 0.5], ["Ga", "4h", 0.3688, 0.8688, 0.5]], "relaxed_in": "r²SCAN", "before_relaxation": {"source": "a calculated one from the Alexandria database", "space_group": "P4/mbm", "cell": {"a": 6.764, "c": 3.992}, "sites": [["Zr", "4g", 0.1716, 0.6716, 0], ["Mn", "2b", 0, 0, 0.5], ["Ga", "4h", 0.3661, 0.8661, 0.5]]}}, "values": {"formation_energy_eV_per_atom": -0.543, "energy_above_hull_meV_per_atom": 36, "cohesive_energy_eV_per_atom": 4.6, "band_gap_eV": 0.0, "states_at_fermi_level_per_eV_per_atom": 0.87, "unenhanced_sommerfeld_coefficient_mJ_per_K2_per_mol_of_atoms": 2.04, "density_g_per_cm3": 6.79, "volume_Å3_per_atom": 18.42, "magnetic_order": "antiferromagnetic", "kind_of_order_is_decided_in_this_method": false, "net_moment_μB_per_formula_unit": 0.0, "dimensions_of_bonding": 3, "is_polar": false, "nearest_neighbours_Å": {"Ga–Ga": 2.51, "Mn–Ga": 2.65, "Zr–Ga": 2.75}, "neighbours": {"Zr": "6 Ga (2 at 2.75 and 4 at 2.89 Å), 4 Mn at 3.21 Å and 5 Zr (1 at 3.31 and 4 at 3.55 Å)", "Mn": "4 Ga at 2.65 Å and 8 Zr at 3.21 Å [cuboctahedron]", "Ga": "1 Ga at 2.51 Å, 2 Mn at 2.65 Å and 6 Zr (2 at 2.75 and 4 at 2.89 Å)"}, "lowest_mixture_of_other_formulas": [{"formula": "ZrGa", "space_group": "I4_1/amd", "share_of_atoms": 0.8, "formation_energy_eV_per_atom": -0.724, "structure_is_from": "the Materials Project"}, {"formula": "Mn", "share_of_atoms": 0.2}], "energy_above_that_mixture_meV_per_atom": 36}, "notes_on_the_results": {"notes": ["The magnetic order is undecided, since the lowest states are too close to rank with confidence.", "In its magnetic order, a distortion strains the crystal by up to 0.4%, which is averaged out in the structure that is given."]}, "run_times": {"relaxation_and_ground_state": ["The learned potential PET-OMat, first guess at the structure, which DFT may not use (10 atoms): 11 s on 4 vCPUs (AMD EPYC).", "r²SCAN single point, 4 runs (10 atoms, spin-polarised): from 15 s (48 k-points) to 27 s (192 k-points, light settings) on 4 vCPUs (Intel Xeon), summing to 87 s.", "r²SCAN single point, 11 runs (spin-polarised): from 6 s (20 atoms, 90 k-points, light settings) to 70 s (20 atoms, 256 k-points) on 16 vCPUs, summing to 3.6 min.", "r²SCAN relaxation, 3 runs (spin-polarised): from 20 s (10 atoms, 216 k-points, 6 steps) to 71 s (20 atoms, 5×5×5 k-mesh, 5 steps) on 16 vCPUs (Intel Xeon), summing to 2.2 min.", "r²SCAN single point with band energies (20 atoms, 256 k-points, bands at 138 k-points, spin-polarised): 2.6 min on 16 vCPUs (AMD EPYC).", "Together these used 2.3 vCPU-hours."]}}